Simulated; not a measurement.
{"formula": "RbNiVO4", "space_group": "R-3", "property": "electric field gradients and quadrupole couplings", "method": {"name": "r²SCAN+U (U = 2.4 eV on Ni and 1 eV on V)", "program": "our DFT code", "known_error": "In our tests on 74 crystals, none a known magnet or with a U, 83 quadrupole couplings lay typically 10% from the measured ones, but small ones can be far off, and in four salts with nearly degenerate d orbitals Fe's Mössbauer splittings were mostly 1.6 to 3 times too large."}, "notes": ["The gradients are for atoms at rest. Vzz is the tensor's principal value of largest size. A coupling is the size of eQVzz/h, for the isotope's tabulated quadrupole moment Q (Stone, IAEA, INDC(NDS)-0833, 2021). A site's number counts its element's sites in the structure's order.", "The gradient at Ni is less sure than the known error says. In our repeats of gradients over 0.3 × 10²¹ V/m² that passed our other checks, our DFT code's and VASP's sizes differed by over a quarter at 17 of 48 sites of Ni and 12 of 44 of Ir, against 4% of all others.", "The gradients are those of the magnetic state, whose order, uneven filling of the orbitals or slight distortion can give a site a gradient or an asymmetry that the structure's symmetry forbids. Where it makes a site's atoms differ, the largest is given. An NQR line leaves out the hyperfine field of that order, which would split it.", "The remaining notes are on the crystal's structure and ground state.", "In our tests on oxides of divalent Mn or Ni, the gap in r²SCAN with a U was mostly too narrow, by up to 1.8 eV.", "r²SCAN+U can choose the wrong magnetic order, or give one to a crystal that really has none."], "structure": {"cell": {"a": 5.057, "c": 29.669}, "sites": [["Rb", "6c", 0, 0, 0.2124], ["Ni", "6c", 0, 0, 0.3345], ["V", "6c", 0, 0, 0.0577], ["O", "6c", 0, 0, 0.1146], ["O", "18f", 0.0051, 0.3435, 0.6273]], "relaxed_in": "r²SCAN+U (U = 2.4 eV on Ni and 1 eV on V)", "starting_structure": "a guess, made by putting other elements into another crystal's structure, and relaxing or resizing it with learned potentials"}, "values": {"sites": {"Rb": {"Vzz_1e21_V_per_m2": -3.36, "asymmetry": 0.0, "isotope": "87Rb", "quadrupole_coupling_size_MHz": 10.9, "highest_NQR_line_MHz": 5.43}, "Ni": {"Vzz_1e21_V_per_m2": 0.37, "asymmetry": 0.0, "isotope": "61Ni", "quadrupole_coupling_size_MHz": 1.43, "highest_NQR_line_MHz": 0.716}, "V": {"Vzz_1e21_V_per_m2": -1.1, "asymmetry": 0.0, "Vzz_axis": "along c (towards a neighbouring O)", "isotope": "51V", "quadrupole_coupling_size_MHz": 1.38, "highest_NQR_line_MHz": 0.296}, "O1": {"Vzz_1e21_V_per_m2": 1.71, "asymmetry": 0.0, "isotope": "17O", "quadrupole_coupling_size_MHz": 1.06, "highest_NQR_line_MHz": 0.318}, "O2": {"Vzz_1e21_V_per_m2": -4.08, "asymmetry": 0.75, "isotope": "17O", "quadrupole_coupling_size_MHz": 2.53, "highest_NQR_line_MHz": 0.697}}}, "ground_state": {"method": "r²SCAN+U", "program": "our DFT code", "energy_above_hull_meV_per_atom": 0, "magnetic_order": "antiferromagnetic"}, "notes_on_the_results": {"notes": ["By Löwdin's projections, V's d orbitals hold 3.26 electrons, and dxy + dx²−y² − (dxz + dyz)/2 − dz² is −0.11, with z along the axis of Vzz. These counts move charge from anions to cations, so they compare only between sites with like neighbours, and to about 0.03 electron. A positive imbalance makes Vzz more positive, but uneven p orbitals, which aren't counted, often outweigh it."]}, "run_times": {"this_property": ["Our DFT code, r²SCAN+U single point with electric field gradients (14 atoms, 242 k-points, spin-polarised): 69 s on 16 vCPUs (Intel Xeon).", "Our DFT code, r²SCAN+U single point (14 atoms, 242 k-points, spin-polarised): 47 s on 16 vCPUs (Intel Xeon).", "Together these used 31 vCPU-minutes."]}}